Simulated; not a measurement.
{"formula": "CaBi2TiO6", "space_group": "R3", "property": "effective masses", "method": {"name": "r²SCAN without spin–orbit coupling or phonons, as the bare bands' conductivity masses, averaged over each edge's carriers at 300 K", "program": "The DFT code and BoltzTraP2 26.3.1"}, "notes": ["A carrier's mass is the harmonic mean over directions.", "The distance to the next band is the least at one k-point, among the states within 0.1 eV of the edge.", "Spin–orbit coupling on its heavy atoms can change the masses markedly.", "Coordinates of k are in the reciprocal axes of the conventional cell.", "The remaining notes are on the crystal's structure and ground state.", "With spin–orbit coupling a gap in r²SCAN is usually too narrow, so it needn't be nearer the real one than the gap without."], "caution": "Some of these results are doubtful; see the notes after them.", "values": {"electron_mass_mₑ": 2.4, "electron_masses_by_direction_mₑ": {"in the ab plane": 2.9, "along c": 1.8}, "electron_density_of_states_mass_mₑ": 5.3, "effective_density_of_conduction_states_at_300_K_per_cm3": 3.1e+20, "conduction_bottom_at": "zone-boundary point k = (0.5, 0, 0.5)", "distance_to_the_next_conduction_band_eV": 0.1, "hole_mass_mₑ": 6.6, "hole_masses_by_direction_mₑ": {"in the ab plane": 6.4, "along c": 7.0}, "hole_density_of_states_mass_mₑ": 15, "effective_density_of_valence_states_at_300_K_per_cm3": 1.5e+21, "valence_top_at": "near k = (0.63, −0.59, 0.49)", "distance_to_the_next_valence_band_eV": 0.12}, "structure": {"cell": {"a": 5.793, "c": 14.543}, "sites": [["Ca", "3a", 0, 0, 0], ["Bi", "3a", 0, 0, 0.2214], ["Bi", "3a", 0, 0, 0.7144], ["Ti", "3a", 0, 0, 0.5031], ["O", "9b", 0.031, 0.7545, 0.6047], ["O", "9b", 0.0951, 0.3396, 0.1125]], "relaxed_in": "r²SCAN", "starting_structure": "a calculated one from the Alexandria database"}, "ground_state": {"method": "r²SCAN", "program": "dft", "energy_above_hull_meV_per_atom": 64, "magnetic_order": "none"}, "notes_on_the_results": {"notes": ["HSE06 puts the conduction bottom at zone-boundary point k = (0, 0.5, 1), so the electrons' masses may differ from these.", "The remaining notes are on the crystal's structure and ground state.", "Without spin–orbit coupling, a wide gap in r²SCAN of an oxide of Bi is typically within about 10% of the measured edge of absorption."], "on_the_method": {"known_error": "We have no test on bands as narrow as its holes', whose masses depend strongly on the functional, and whose real carriers often hop as small polarons."}}, "run_times": {"this_property": ["r²SCAN single point with band energies, 2 runs (10 atoms, 4×4×4 k-mesh): 9 s (bands at 1 k-point) and 18 s (bands at 60 k-points) on 4 vCPUs (AMD EPYC).", "r²SCAN single point with band energies, 4 runs (10 atoms, 4×4×4 k-mesh): from 13 s (bands at 266 k-points) to 21 s (bands at 320 k-points) on 16 vCPUs (AMD EPYC), summing to 68 s.", "BoltzTraP2, band interpolation and Boltzmann transport (10 atoms, 5 bands, 569 irreducible k-points): 9 s on 4 vCPUs (Intel Xeon).", "Together these used 21 vCPU-minutes."]}}